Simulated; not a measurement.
{"formula": "NiScGaO4", "space_group": "Imma", "property": "magnetic ground state among collinear orders", "method": {"name": "r²SCAN+U (U = 2.4 eV on Ni)", "program": "dft", "known_error": "On oxides and halides with a U in our tests, it told rightly whether a magnet has a net moment or is an antiferromagnet in 158 of 184, missed measured ordered moments by 0.3 μB on average, and gave an order to 10 of 11 that really have none. Its competing phases and elements may have used one too. Put on one zero, their energies agreed within 0.13 meV per atom in nine of ten, but about one magnetic run in fifty ended in another state."}, "notes": ["The moments are spins alone, and a site's is that within a sphere whose radius is about 0.4 of its atom's shortest bond.", "A label such as O1 counts that element's sites, in the structure's order.", "In our tests on oxides of divalent Mn or Ni, the gap in r²SCAN with a U was mostly too narrow, by up to 1.8 eV."], "caution": "Some of these results are doubtful; see the notes after them.", "values": {"magnetic_order": "antiferromagnetic", "kind_of_order_is_decided_in_this_method": true, "net_moment_μB_per_formula_unit": 0.0, "site_moments_μB": {"Ni": [1.69, -1.69], "O1": [0.08, -0.08], "O2": [0.04, -0.04]}, "list_of_orders": [{"order": "the ground state's order (spins opposed in none of the Ni–Ni pairs at 2.96 Å, all at 5.18 Å and none at 6.09 Å)", "energy_meV_per_magnetic_atom": -5.5}, {"order": "spins opposed in none of the Ni–Ni pairs at 2.96 Å, half at 5.18 Å and all at 6.09 Å", "energy_meV_per_magnetic_atom": -4.6}, {"order": "spins opposed in half of the Ni–Ni pairs at 2.96 Å, half at 5.18 Å and all at 6.09 Å", "energy_meV_per_magnetic_atom": -3.4}, {"order": "spins opposed in half of the Ni–Ni pairs at 2.96 Å, half at 5.18 Å and none at 6.09 Å", "energy_meV_per_magnetic_atom": -2.0}, {"order": "spins opposed in all of the Ni–Ni pairs at 2.96 Å, none at 5.18 Å and none at 6.09 Å", "energy_meV_per_magnetic_atom": -1.2}, {"order": "parallel spins", "energy_meV_per_magnetic_atom": 0}]}, "structure": {"cell": {"a": 5.93, "b": 6.087, "c": 8.394}, "sites": [["Ni", "4c", 0.25, 0.25, 0.25], ["Sc", "4a", 0, 0, 0], ["Ga", "4e", 0, 0.25, 0.6269], ["O", "8h", 0, 0.0063, 0.2493], ["O", "8i", 0.2421, 0.25, 0.0017]], "relaxed_in": "r²SCAN+U (U = 2.4 eV on Ni)", "starting_structure": "a calculated one from the Alexandria database"}, "ground_state": {"method": "r²SCAN+U", "program": "dft", "energy_above_hull_meV_per_atom": 29}, "notes_on_the_results": {"notes": ["By their coarse meshes of k-points, the list's energies can be several meV off.", "Spins are parallel out to 2.96 Å, and opposed in all of the Ni–Ni pairs at 5.18 Å and in none at 5.93 Å. The spins form alternating (001) layers, 4.2 Å apart.", "This is the lowest state found from ten collinear starts. The list's distances and energies, per Ni, are from rougher runs with fewer k-points, on the structure relaxed from parallel spins. With the full k-points, and relaxed only where that promised a gain, this state lies 5.5 meV per Ni below parallel spins. Relaxing this order promised next to no gain, so its structure is the one to which the parallel start relaxed. The list leaves out further states, from +0.4 up."]}}